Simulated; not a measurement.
{"formula": "Cs2OsBr2F4", "space_group": "Fmmm", "property": "band gap", "method": {"name": "HSE06, without phonons or spin–orbit coupling", "program": "dft", "known_error": "In our one test on a magnet of a 4d or 5d metal HSE06's gap was about 2 eV wider than the measured one, and in 44 magnetic insulators of 3d metals it missed by 0.7 eV on average."}, "notes": ["Whether the gap is direct is judged in the zone of the magnetic cell, which is twice as large as the crystal's primitive cell and folds its bands.", "Spin–orbit coupling, which is left out, may change this gap.", "The remaining notes are on the crystal's structure and ground state.", "The magnetic orders were compared without spin–orbit coupling, which is strong on Os, and can change which is lowest.", "r²SCAN+rVV10 can choose the wrong magnetic order, or give one to a crystal that really has none."], "caution": "The crystal's structure or ground state is in some doubt; see the notes after the results.", "values": {"band_gap_eV": 1.91, "gap_type": "indirect", "least_direct_gap_eV": 1.99, "band_gap_with_spin_orbit_eV": null}, "structure": {"cell": {"a": 8.435, "b": 9.692, "c": 10.442}, "sites": [["Cs", "8f", 0.25, 0.25, 0.25], ["Os", "4a", 0, 0, 0], ["Br", "8g", 0.2949, 0, 0], ["F", "8h", 0, 0.1974, 0], ["F", "8i", 0, 0, 0.1901]], "relaxed_in": "r²SCAN+rVV10", "starting_structure": "a calculated one from the Alexandria database"}, "ground_state": {"method": "r²SCAN+rVV10", "program": "dft", "energy_above_hull_meV_per_atom": 27, "band_gap_eV": 0.59, "band_gap_with_spin_orbit_eV": 0.65, "magnetic_order": "antiferromagnetic"}, "notes_on_the_results": {"notes": ["HSE06 with spin–orbit coupling isn't set up here for magnets. The change that the coupling makes in r²SCAN+rVV10 would leave a gap of 1.97 eV, but what it does to this partly filled shell there needn't hold in HSE06.", "The remaining notes are on the crystal's structure and ground state.", "The crystal's relaxation began in space group I4/mmm with 9 atoms in the primitive cell, and didn't keep that symmetry.", "By the formula's charges, its Os has four 5d electrons, and in an octahedron spin–orbit coupling usually leaves such an ion with no moment (J = 0). So the real crystal may well have no moments on Os, and no order of them. In our tests K₂OsBr₆ and Ba₂YIrO₆ kept their moments even with the coupling, though both are really non-magnetic (Warzanowski et al., doi:10.1103/PhysRevB.108.125120, 2023; and Hammerath et al., arXiv:1707.06027, 2017)."]}, "run_times": {"this_property": ["HSE06 single point with band energies (18 atoms, 3×3×3 k-mesh, bands at 6 k-points, spin-polarised): 56 s on 16 vCPUs (Intel Xeon)."]}}